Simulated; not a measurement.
{"material": "amorphous Si₄₁Ca₂₅B₁₉Al₁₅ oxide", "nominal_atomic_percent": {"Al": 5.81, "B": 7.36, "Ca": 9.69, "O": 61.24, "Si": 15.89}, "how_its_cells_were_made": "The learned potential PET-MAD-S 1.6 cooled 6 melts of about 101 atoms (starting temperature 3900 to 4400 K) at 110 to 120 K/ps, with its pressure corrected to DFT's, to 45% of their starting temperature, and then to 300 K in a few ps. VASP, in r²SCAN+rVV10 without spin, then relaxed each glass's atoms and volume at 0 K. Springs kept the hot anions from pairing. So fast a quench leaves more disorder than a real glass has, and the composition may really crystallise or unmix.", "cells": 6, "density": {"method": "The volume that VASP's r²SCAN+rVV10 gave after the learned potential's quench.", "known_error": "It was 4% from the measured density (root mean square) in 45 oxide glasses and dense films.", "g_per_cm3": 2.57}, "thermal_conductivity": {"method": "Calculated by the harmonic theory of Allen and Feldman, in r²SCAN+rVV10 without spin, by our plane-wave PAW DFT code. That relaxed each cell's atoms again at its volume, to 0.003 eV/Å, and found its force constants by perturbation theory, at 500 eV and Γ. They were interpolated to 4×4×4 wavevectors, with the long-ranged forces of the Born charges. A mode's diffusivity sums its couplings to the others by the heat flux, and we gave that sum's delta function a Gaussian's standard deviation of 1.4 to 1.5 meV, which is four spacings of the lower half of the modes. The modes have Bose–Einstein statistics, and the structure is frozen at every temperature. Anharmonicity, the long free paths of sound waves, any electrons' heat and a film's interfaces are left out.", "known_error": "It usually reads low, and it failed its check on films. For about 55 bulk oxide glasses at room temperature, it gave a median 0.8 of the measured value, and 0.65 to 1.1 for eight in ten. About a quarter of those were measured as diffusivities, which we multiplied by our own heat capacities. For 19 oxide and nitride films the median was 0.8 too, but that range was 0.5 to 1.6, and it predicted the changes between one laboratory's films no better than assuming none. In–Zn and In–Ga–Zn oxides read 0.45 to 0.75, and no oxide of Hf or Zr could be checked. Other temperatures are nearly unchecked, and the cold values can be much lower still, as Si₃N₄'s was at 100 K.", "numerical_tests": "In tests on three to fourteen oxide cells each, other k-points, a higher cutoff or HSE06 moved the value at 300 K by under 2%. Twice the atoms moved Al₂O₃'s by 2%, and SiO₂'s by −1 ± 8%. VASP's force constants, with our own sum, agreed within 3% in two cells.", "cautions": ["Some of these results are doubtful; see the notes after them."], "at_300_k_w_per_m_k": 0.806, "its_standard_error_over_the_cells": 0.01, "by_cell_at_300_k_w_per_m_k": {"1": 0.775, "2": 0.8, "3": 0.823, "4": 0.793, "5": 0.851, "6": 0.795}, "thermal_diffusivity_at_300_k_mm2_per_s": 0.413, "by_temperature_w_per_m_k": {"100 K": 0.436, "150 K": 0.586, "200 K": 0.685, "250 K": 0.755, "300 K": 0.806, "400 K": 0.875, "500 K": 0.917, "600 K": 0.944}, "notes_on_the_results": {"cautions": ["In cells 2, 4 and 5, some interpolated modes away from Γ are imaginary, and are left out."]}}, "minimum_thermal_conductivity": {"method": "Cahill and Pohl's formula, for comparison, with the speeds of sound from Voigt's averages of VASP's r²SCAN+rVV10 elastic constants. For those a learned potential proposed how the ions follow a strain.", "known_error": "For about 75 oxides and nitrides, the value at 300 K was a median 1.0 times the measured one, and 0.7 to 1.6 for eight in ten. Such cells' Young's moduli average about a fifth under the measured ones, so the speeds are probably a tenth low.", "longitudinal_and_transverse_speeds_km_per_s": [5.49, 3.02], "at_300_k_w_per_m_k": 1.0, "at_high_temperature_w_per_m_k": 1.1}, "thermodynamics": {"method": "Our harmonic sums over the same r²SCAN+rVV10 modes of our DFT code, at constant volume.", "known_error": "They weren't checked against measurements. They leave out anharmonicity, expansion, the glass transition and the configurational entropy.", "heat_capacity_j_per_g_k": {"100 K": 0.292, "150 K": 0.447, "200 K": 0.572, "250 K": 0.676, "300 K": 0.761, "400 K": 0.888, "500 K": 0.973, "600 K": 1.03}, "vibrational_entropy_at_300_k_j_per_k_and_mole_of_atoms": 15.6, "zero_point_energy_mev_per_atom": 97.7}, "vibrations": {"method": "Our sums over the same harmonic r²SCAN+rVV10 modes and Allen–Feldman diffusivities of our DFT code, with the cells pooled. A participation ratio is 1 where all atoms share a mode's energy equally.", "known_error": "They weren't checked against measurements. In four cells of various glasses, VASP's wavenumbers agreed within about 5 cm⁻¹ (root mean square). So small a cell describes the lowest band poorly, and overstates a localised mode's participation ratio.", "columns": ["per cent of the modes", "their mean diffusivity in mm²/s", "per cent of the conductivity at 300 K", "their mean participation ratio at Γ", "per cent of the infrared intensity at Γ, by the Born charges of every cell"], "by_wavenumber_per_cm": {"0 to 100": [6.6, 0.834, 21.1, 0.38, 0.5], "100 to 200": [14.3, 0.572, 30.3, 0.39, 2.1], "200 to 300": [13.6, 0.438, 20.5, 0.41, 4.2], "300 to 400": [12.2, 0.317, 11.9, 0.42, 5.3], "400 to 500": [10.3, 0.274, 7.6, 0.37, 8.3], "500 to 600": [6.9, 0.195, 3.0, 0.3, 4.6], "600 to 700": [6.4, 0.189, 2.2, 0.25, 5.1], "700 to 800": [6.2, 0.152, 1.4, 0.23, 6.1], "800 to 900": [3.9, 0.077, 0.4, 0.12, 6.9], "900 to 1000": [5.4, 0.114, 0.5, 0.11, 14.3], "1000 to 1100": [6.5, 0.171, 0.7, 0.15, 17.1], "1100 to 1200": [3.4, 0.175, 0.3, 0.1, 8.2], "1200 to 1300": [1.2, 0.096, 0.0, 0.05, 5.1], "1300 to 1400": [1.1, 0.053, 0.0, 0.03, 4.0], "1400 to 1500": [1.7, 0.095, 0.0, 0.04, 6.9], "1500 to 1600": [0.2, 0.096, 0.0, 0.02, 1.0], "1600 to 1700": [0.1, 0.035, 0.0, 0.02, 0.3]}}, "dielectric_response": {"method": "Perturbation theory in r²SCAN+rVV10 by our DFT code, on a shifted 2×2×2 mesh, with the ions' part from the harmonic modes at Γ. One soft mode can dominate that part in a cell, so these are medians over every cell.", "known_error": "These weren't themselves checked against measurements. In 356 oxide cells both constants were a median 2% above those of a method in VASP, whose static constant erred by about 25% against measured oxides. That one was 1.6 to 1.8 times too high for five of nine films with much La or Zr, and only 0.4 to 0.6 of the four highest measured constants, those of Nb₂O₅, SrTa₂O₆, LaLuO₃ and a bismuth borate.", "electronic_dielectric_constant": 2.46, "static_dielectric_constant": 6.96, "mean_born_charges_e": {"Al": 2.71, "B": 2.14, "Ca": 2.35, "O": -1.69, "Si": 3.11}}, "run_times": ["r²SCAN+rVV10 relaxation, perturbation theory with a field and Allen–Feldman sums in our DFT code, 6 runs (98 to 103 atoms): 384 to 479 s each on 16 vCPUs (AMD EPYC)."]}